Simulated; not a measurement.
{"formula": "YZn", "space_group": "Pm-3m", "property": "phonon spectrum", "method": {"name": "harmonic phonons by finite displacements in r²SCAN", "program": "The DFT code for the forces and phonopy 4.13 for the interpolation, with our own scripts for the force constants and sums", "known_error": "In our tests on crystals that r²SCAN makes metals without moments, the entropy at 298 K was typically 2% from the measured one and at worst 13% too low (13 crystals), the highest optical frequency at Γ, without any longitudinal shift, typically 4% and at worst 14% (14), and the zone's boundary wasn't tested."}, "notes": ["The force constants are from frozen waves at 10 distinct wavevectors, on a superlattice that is at least 14 Å across.", "The electrons are smeared by 0.15 eV, which weakens any anomaly that comes from the Fermi surface.", "The sums over the modes are given whether or not the crystal survives to each temperature, and leave out anharmonicity, thermal expansion and the electrons' part.", "The k-points can move a metal's low modes far: in our tests a denser mesh raised one by half in one metal, and made a large imaginary one real in another.", "An instability that the Fermi surface causes between the calculated wavevectors could be missed, as could a weak one to a uniform strain.", "The Debye temperature is that of a Debye spectrum with the same mean frequency, and can lie far from the usual one, which rests on the sound waves.", "The dispersion's lines are in the reciprocal axes of the conventional cell, and run from Γ up to the wave that doubles the primitive cell. A point with * is interpolated, which is least sure for the lowest branches, and can make a real mode imaginary."], "values": {"has_imaginary_modes": false, "highest_frequency_cm-1": 175, "optical_frequencies_at_gamma_cm-1": [148, 148, 148], "frequencies_at_zone_boundary_cm-1": {"M": [49, 49, 53, 123, 175, 175], "R": [103, 103, 103, 159, 159, 159], "X": [104, 104, 106, 121, 121, 148]}, "dispersion_cm-1": {"(ζ, 0, 0)": {"ζ = 0": [0, 0, 0, 148, 148, 148], "ζ = 1/8*": [33, 33, 47, 146, 146, 148], "ζ = 1/4": [63, 63, 84, 139, 139, 147], "ζ = 3/8*": [90, 90, 103, 130, 130, 147], "ζ = 1/2": [104, 104, 106, 121, 121, 148]}, "(ζ, ζ, 0)": {"ζ = 0": [0, 0, 0, 148, 148, 148], "ζ = 1/8*": [32, 44, 73, 141, 143, 151], "ζ = 1/4": [56, 75, 115, 129, 131, 155], "ζ = 3/8*": [55, 70, 78, 124, 160, 165], "ζ = 1/2": [49, 49, 53, 123, 175, 175]}, "(ζ, ζ, ζ)": {"ζ = 0": [0, 0, 0, 148, 148, 148], "ζ = 1/8*": [48, 48, 87, 133, 149, 149], "ζ = 1/4": [88, 88, 93, 131, 149, 149], "ζ = 3/8*": [88, 102, 102, 151, 156, 156], "ζ = 1/2": [103, 103, 103, 159, 159, 159]}}, "density_of_states": {"bin_width_cm-1": 10, "percent_of_modes": [0, 0, 0, 0, 1, 6, 8, 7, 7, 7, 7, 7, 13, 7, 8, 14, 7, 1]}, "mean_frequency_cm-1": 113, "mean_frequency_by_element_cm-1": {"Y": 119, "Zn": 108}, "debye_temperature_of_the_mean_frequency_K": 217, "widest_gap_cm-1": 0, "zero_point_energy_meV_per_atom": 21.1, "vibrational_free_energy_meV_per_atom": {"50 K": 20, "100 K": 14, "200 K": -12, "298 K": -50, "600 K": -211, "1000 K": -483}, "vibrational_entropy_J_per_K_mol_atoms": {"50 K": 5.8, "100 K": 17.0, "200 K": 32.2, "298 K": 41.8, "600 K": 59.0, "1000 K": 71.7}, "isochoric_heat_capacity_J_per_K_mol_atoms": {"50 K": 11.5, "100 K": 19.9, "200 K": 23.5, "298 K": 24.3, "600 K": 24.8, "1000 K": 24.9}, "isochoric_specific_heat_at_298_K_J_per_g_K": 0.315, "mean_on_site_force_constant_N_per_m": {"Y": 82, "Zn": 48}, "rms_displacement_along_one_axis_at_298_K_Å": {"Y": 0.098, "Zn": 0.119}, "rms_displacement_along_one_axis_at_0_K_Å": {"Y": 0.043, "Zn": 0.052}}, "measured": ["Measured: Debye temperature 306.8 K (single crystal, from elastic constants, single-crystal elastic constants).", "Measured: Debye temperature 307 K (from the elastic constants, on a single crystal)."], "structure": {"cell": {"a": 3.566}, "sites": [["Y", "1a", 0, 0, 0], ["Zn", "1b", 0.5, 0.5, 0.5]], "relaxed_in": "r²SCAN", "starting_structure": "a measured one from the Crystallography Open Database"}, "ground_state": {"method": "r²SCAN", "program": "dft", "energy_above_hull_meV_per_atom": 0, "magnetic_order": "none"}, "notes_on_the_results": {"notes": ["The zone's boundary is listed only where a wave doubles the cell. The softest mode there has 76% of its kinetic energy on Zn and 24% on Y. Zn moves furthest.", "The spectrum has no gap wider than 6 cm⁻¹."]}, "run_times": {"this_property": ["r²SCAN single point (2 atoms, 6,912 k-points): 10 s on 4 vCPUs (AMD EPYC).", "r²SCAN single point, 11 runs: from 25 s (4 atoms, 3,456 k-points) to 99 s (8 atoms, 1,728 k-points) on 16 vCPUs (AMD EPYC), summing to 11 min.", "phonopy, phonon spectrum and thermal properties from given force constants (2 atoms): 1 s on 4 vCPUs (Intel Xeon).", "phonopy, phonon density of states from given force constants (2 atoms): 3 s on 4 vCPUs (Intel Xeon).", "phonopy, phonon dispersion from given force constants (2 atoms): 2 s on 4 vCPUs (Intel Xeon).", "Together these used 2.9 vCPU-hours."]}}